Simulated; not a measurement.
{"formula": "Sc4RuCu3", "space_group": "P4/mmm", "property": "plasma frequency and Fermi velocity", "method": {"name": "r²SCAN", "program": "The DFT code and BoltzTraP2 26.3.1", "known_error": "In our tests on 28 metals, its plasma frequencies missed the measured ones by 13% in the median and were mostly too high, most of all in the magnets Fe and FeSn, at 1.7 and 2.6 times the measured."}, "notes": ["BoltzTraP2 interpolated the bands from 360 irreducible k-points. The sums over the Fermi surface are at 300 K, without spin–orbit coupling. The plasma frequency is Drude's, unscreened. All electrons are taken to have one mean free path λ, which isn't calculated. Correlations that make electrons heavier are left out."], "values": {"plasma_frequency_eV": 4.82, "rms_fermi_velocity_1e5_m_per_s": 4.87, "resistivity_times_mean_free_path_1e-16_ohm_m2": 10.8, "lowest_plasma_frequency_eV": 4.81, "highest_plasma_frequency_eV": 4.83, "resistivity_times_mean_free_path_along_best_axis_1e-16_ohm_m2": 10.8, "resistivity_times_mean_free_path_along_worst_axis_1e-16_ohm_m2": 11.0}, "structure": {"cell": {"a": 3.232, "c": 12.88}, "sites": [["Sc", "2g", 0, 0, 0.1194], ["Sc", "2g", 0, 0, 0.3741], ["Ru", "1c", 0.5, 0.5, 0], ["Cu", "1d", 0.5, 0.5, 0.5], ["Cu", "2h", 0.5, 0.5, 0.2488]], "relaxed_in": "r²SCAN", "starting_structure": "a calculated one from the Alexandria database"}, "ground_state": {"method": "r²SCAN", "program": "dft", "energy_above_hull_meV_per_atom": 1, "magnetic_order": "none"}, "notes_on_the_results": {"notes": ["The plasma frequency is 4.83 eV in the ab plane and 4.81 along c, with a root mean square of 4.82. On their own k-mesh, these sums have 0.63 states per eV and atom at the Fermi level.", "The resistivity times λ is 10.8 × 10⁻¹⁶ Ω m² in the ab plane and 11.0 along c, with a harmonic mean of 10.8."]}, "run_times": {"this_property": ["r²SCAN single point with band energies, 2 runs (8 atoms, 324 k-points): 16 s (bands at 72 k-points) and 27 s (bands at 162 k-points) on 4 vCPUs (AMD EPYC).", "r²SCAN single point with band energies, 3 runs (8 atoms, 324 k-points): from 9 s to 29 s (both of those: bands at 320 k-points) on 16 vCPUs, summing to 52 s.", "BoltzTraP2, band interpolation and Boltzmann transport, 3 runs (8 atoms, 6 bands): from 8 s (72 irreducible k-points) to 9 s (162 irreducible k-points) on 4 vCPUs (AMD EPYC), summing to 25 s.", "Together these used 18 vCPU-minutes."]}}